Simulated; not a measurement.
{"formula": "K3Na(SeO4)2", "space_group": "C2/c", "property": "band gap", "method": {"name": "HSE06, without phonons or spin–orbit coupling, but for the values that name the coupling", "program": "dft", "known_error": "In our tests on crystals other than halides to which it gave 4 to 6 eV, HSE06 missed 14 measured band gaps by 0.4 eV on average, nearly always too narrow, and 28 edges of absorption by as much, either way."}, "values": {"band_gap_eV": 5.96, "gap_type": "direct", "valence_top_at": "Γ", "conduction_bottom_at": "Γ", "least_direct_gap_eV": 5.96, "band_gap_with_spin_orbit_eV": 5.96}, "structure": {"cell": {"a": 10.098, "b": 5.859, "c": 15.001, "beta": 89.83}, "sites": [["K", "4e", 0, 0.0499, 0.25], ["K", "8f", 0.1714, 0.4793, 0.587], ["Na", "4a", 0, 0, 0], ["Se", "8f", 0.1633, 0.4853, 0.8636], ["O", "8f", 0.0837, 0.2452, 0.8845], ["O", "8f", 0.0853, 0.3046, 0.4158], ["O", "8f", 0.1708, 0.4567, 0.2574], ["O", "8f", 0.1865, 0.0327, 0.0933]], "relaxed_in": "r²SCAN", "starting_structure": "a measured one from the Crystallography Open Database"}, "ground_state": {"method": "r²SCAN", "program": "dft", "energy_above_hull_meV_per_atom": 0, "band_gap_eV": 4.7, "magnetic_order": "none"}, "notes_on_the_results": {"notes": ["Spin–orbit coupling doesn't change the gap in r²SCAN on this structure, and so is taken not to change HSE06's."]}, "run_times": {"this_property": ["HSE06 single point with band energies (28 atoms, 12 k-points, bands at 4 k-points): 23 s on 16 vCPUs (AMD EPYC).", "r²SCAN+SOC single point with band energies (28 atoms, 24 k-points, with a search for the band edges over many further k-points): 23 s on 16 vCPUs (AMD EPYC).", "Together these used 12 vCPU-minutes.", "Of these, the runs added for a study of the band edges with spin–orbit coupling (methods run: r²SCAN+SOC) used 6.1 vCPU-minutes.", "A calculation may also rest on runs that weren't added for it."]}}